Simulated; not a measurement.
{"formula": "Ge4SeS3", "space_group": "P-1", "property": "vacancy", "of": {"defect": "S vacancy", "site": ["S", "2i", 0.194, 0.2135, 0.6569], "charge": 0}, "method": {"name": "r²SCAN+rVV10 supercell, relaxed in a fixed cell", "program": "dft", "known_error": "In 25 pure metals the vacancy's energy was 0.3 eV from the measured one on average and up to 1.1 eV off, and five vacancies other than O's in compounds with a gap were 0.2 to 1.1 eV too low; no alloy or metallic compound was checked, and of magnetic compounds only two oxides, whose O vacancies were 0.3 and 0.9 eV too high."}, "notes": ["It is in a supercell of 64 atoms that repeats every 11.5 Å.", "In the compound the chemical potential of S is at most its element's, and wherever it is lower, the vacancy costs less by as much.", "Only the neutral defect was calculated, though in a crystal with a gap a charged one may cost less.", "An element's sites are numbered in the order in which the structure lists them.", "The remaining notes are on the crystal's structure and ground state.", "The gap in r²SCAN+rVV10 is typically 20 to 30% too narrow, by our tests."], "structure": {"cell": {"a": 5.772, "b": 5.772, "c": 11.264, "alpha": 101.97, "beta": 101.65, "gamma": 101.43}, "sites": [["Ge", "2i", 0.114, 0.2517, 0.117], ["Ge", "2i", 0.2436, 0.624, 0.6295], ["Ge", "2i", 0.2426, 0.8628, 0.3712], ["Ge", "2i", 0.3783, 0.2492, 0.8776], ["Se", "2i", 0.2989, 0.2984, 0.3498], ["S", "2i", 0.194, 0.2135, 0.6569], ["S", "2i", 0.2077, 0.6945, 0.1495], ["S", "2i", 0.2967, 0.8087, 0.8512]], "relaxed_in": "r²SCAN+rVV10", "starting_structure": "an ordered model of a disordered alloy, made by putting other elements into a structure from the Materials Project or the Crystallography Open Database and relaxing it with the learned potential PET-OMat"}, "values": {"formation_energy_with_its_atom_put_in_its_element_eV": 2.48, "the_same_with_no_atom_moved_eV": 2.86, "element_as": "orthorhombic S₈ (space group Fddd)", "change_of_net_moment_muB": 0.0}, "ground_state": {"method": "r²SCAN+rVV10", "program": "dft", "energy_above_hull_meV_per_atom": 27, "magnetic_order": "none"}, "notes_on_the_results": {"notes": ["Of the sites that DFT relaxed, the cheapest is S1.", "Relaxing moves the nearest atoms: 3 Ge by 0.22 to 0.41 Å inwards. The distances that shorten by 0.4 Å or more, to under 3.6 Å, are 1 Ge–Ge from 3.55 to 2.95 Å and 2 Ge–Ge from 3.92 to 3.33 Å.", "The crystal's gap in r²SCAN+rVV10 is 1.24 eV, and the vacancy leaves no level deep in it, and no free electrons or holes. Its filled levels lie in the valence band or near it, so any electrons that it frees lie that low, which doesn't rule out a deep donor.", "A learned potential (PET-OMat) gave DFT its first guesses. It also pushed the atoms around this vacancy to look for other minima, and found two low ones. None of those led DFT to a clearly lower form. From the undistorted crystal, DFT reached the same energy. Also relaxed: S3 from its first guess, 0.03 eV higher (its largest move is Ge's 0.41 Å and its shortest new contact is Ge–Ge at 3.16 Å); S2 from its first guess, 0.04 eV higher (its largest move is Ge's 0.40 Å and its shortest new contact is Ge–Ge at 3.17 Å); S1 from a pushed guess, 0.31 eV higher (its largest move is S's 2.30 Å and its shortest new contact is Ge–S at 2.49 Å); S2 from a pushed guess, 0.31 eV higher; S3 from a pushed guess, 0.33 eV higher; S2 from another pushed guess, 0.50 eV higher; S1 from another pushed guess, 0.53 eV higher."]}, "run_times": {"this_property": ["The learned potential PET-OMat, relaxations of a supercell with a vacancy (63 atoms, 3 defect positions): 77 s on 16 vCPUs (AMD EPYC).", "r²SCAN+rVV10 relaxation in a fixed cell, 12 runs (8 k-points): from 58 s (63 atoms, 6 steps) to 2.6 min (63 atoms, 8 steps) on 16 vCPUs, summing to 17 min.", "r²SCAN+rVV10 single point, 23 runs: from 6 s (16 atoms, 72 k-points) to 73 s (63 atoms, 18 k-points) on 16 vCPUs, summing to 19 min.", "r²SCAN+rVV10 single point, 5 runs: from 10 s (16 atoms, 32 k-points) to 2.9 min (63 atoms, 8 k-points, spin-polarised) on 4 vCPUs, summing to 9.4 min.", "r²SCAN+rVV10 single point, 2 runs (63 atoms, 8 k-points): 4 s and 4 s (spin-polarised) on one H100 GPU.", "Together these used 11 vCPU-hours and 8 s of an H100.", "Its runs, timed or not, include those on the perfect crystal, but not any shared ones behind its element's energy."]}}